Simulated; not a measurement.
{"formula": "Ba2Sr4Sb3F2", "space_group": "I4/mmm", "property": "plasma frequency and Fermi velocity", "method": {"name": "r²SCAN+rVV10", "program": "The DFT code and BoltzTraP2 26.3.1", "known_error": "In our tests on 28 metals, its plasma frequencies missed the measured ones by 13% in the median and were mostly too high, most of all in the magnets Fe and FeSn, at 1.7 and 2.6 times the measured."}, "notes": ["BoltzTraP2 interpolated the bands from 180 irreducible k-points. The sums over the Fermi surface are at 300 K, without spin–orbit coupling. The plasma frequency is Drude's, unscreened. All electrons are taken to have one mean free path λ, which isn't calculated. Correlations that make electrons heavier are left out."], "structure": {"cell": {"a": 5.094, "c": 26.897}, "sites": [["Ba", "4e", 0, 0, 0.2994], ["Sr", "8g", 0, 0.5, 0.0799], ["Sb", "2a", 0, 0, 0], ["Sb", "4e", 0, 0, 0.1674], ["F", "4e", 0, 0, 0.4067]], "relaxed_in": "r²SCAN+rVV10", "starting_structure": "a calculated one from the Alexandria database"}, "values": {"plasma_frequency_eV": 1.62, "rms_fermi_velocity_1e5_m_per_s": 2.24, "resistivity_times_mean_free_path_1e-16_ohm_m2": 49.9, "lowest_plasma_frequency_eV": 0.56, "highest_plasma_frequency_eV": 1.94, "resistivity_times_mean_free_path_along_best_axis_1e-16_ohm_m2": 35.8, "resistivity_times_mean_free_path_along_worst_axis_1e-16_ohm_m2": 236}, "ground_state": {"method": "r²SCAN+rVV10", "program": "dft", "energy_above_hull_meV_per_atom": 47, "magnetic_order": "none"}, "notes_on_the_results": {"notes": ["The plasma frequency is 1.94 eV in the ab plane and 0.56 along c, with a root mean square of 1.62. On their own k-mesh, these sums have 0.64 states per eV and atom at the Fermi level.", "The resistivity times λ is 35.8 × 10⁻¹⁶ Ω m² in the ab plane and 236 along c, with a harmonic mean of 49.9."]}, "run_times": {"this_property": ["r²SCAN+rVV10 single point with band energies, 5 runs (11 atoms, 128 k-points): from 9 s (bands at 30 k-points) to 40 s (bands at 320 k-points) on 16 vCPUs, summing to 1.8 min.", "BoltzTraP2, band interpolation and Boltzmann transport, 3 runs (11 atoms, 5 bands): from 2 s (30 irreducible k-points) to 2 s (180 irreducible k-points) on 4 vCPUs (AMD EPYC), summing to 6 s.", "Together these used 29 vCPU-minutes."]}}